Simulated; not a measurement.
{"formula": "ScNi4Si", "space_group": "Cmmm", "property": "relaxed structure and formation energy", "method": {"name": "r²SCAN", "program": "dft", "known_error": "On alloys and other crystals with few anions or none in our tests, it missed measured formation enthalpies by 0.05 eV per atom and volumes by 1.5% on average. Its competing phases and elements may have used any of our builds. Put on one zero, their energies agreed within 0.13 meV per atom in nine of ten, but about one magnetic run in fifty ended in another state."}, "notes": ["A learned potential took the relaxation's first steps, and DFT finished it. No distortion of lower symmetry was looked for, except any that an order of spins or orbitals brings, so the crystal may be unstable against one.", "The hull is built from a list of measured and predicted phases of these elements, in the same method. Most of those were relaxed by a learned potential and then loosely by DFT, which in a few left the potential's cell as it was.", "In our tests the cohesive energies of 22 transition metals missed by 0.4 eV per atom on average, and a compound carries its elements' errors in proportion.", "The states at the Fermi level are averaged over about 0.1 eV.", "A label such as Ni1 counts that element's sites, in the structure's order.", "The formation energy is relative to hcp Sc (ferromagnetic in r²SCAN, unlike the real metal; the moments lower that metal by about 40 meV per Sc atom), ferromagnetic fcc Ni and diamond Si.", "Our list of phases has no other structure of this formula, so none was compared."], "structure": {"cell": {"a": 4.858, "b": 7.897, "c": 3.909}, "sites": [["Sc", "2a", 0, 0, 0], ["Ni", "4f", 0.25, 0.25, 0.5], ["Ni", "4i", 0, 0.3387, 0], ["Si", "2c", 0.5, 0, 0.5]], "relaxed_in": "r²SCAN", "before_relaxation": {"source": "a calculated one, made by putting other elements into a structure from the Materials Project or the Crystallography Open Database and relaxing it with the learned potential PET-OMat", "space_group": "Cmmm", "cell": {"a": 4.899, "b": 7.953, "c": 3.937}, "sites": [["Sc", "2a", 0, 0, 0], ["Ni", "4f", 0.25, 0.25, 0.5], ["Ni", "4i", 0, 0.339, 0], ["Si", "2c", 0.5, 0, 0.5]]}}, "values": {"formation_energy_eV_per_atom": -0.576, "energy_above_hull_meV_per_atom": 5, "cohesive_energy_eV_per_atom": 5.13, "band_gap_eV": 0.0, "states_at_fermi_level_per_eV_per_atom": 0.62, "unenhanced_sommerfeld_coefficient_mJ_per_K2_per_mol_of_atoms": 1.46, "density_g_per_cm3": 6.82, "volume_Å3_per_atom": 12.5, "magnetic_order": "none", "dimensions_of_bonding": 3, "is_polar": false, "nearest_neighbours_Å": {"Ni–Si": 2.32, "Sc–Ni": 2.67}, "neighbours": {"Sc": "14 Ni (2 at 2.67, 4 at 2.74 and 8 at 3.03 Å) and 4 Si at 3.12 Å", "Ni1": "2 Si at 2.32 Å, 6 Ni (4 at 2.41 and 2 at 2.43 Å) and 4 Sc at 3.03 Å [distorted icosahedron]", "Ni2": "2 Si at 2.33 Å, 7 Ni (4 at 2.41, 1 at 2.55 and 2 at 2.80 Å) and 3 Sc (1 at 2.67 and 2 at 2.74 Å)", "Si": "8 Ni (4 at 2.32 and 4 at 2.33 Å) and 4 Sc at 3.12 Å [icosahedron]"}, "shortest_distances_of_other_pairs_Å": {"Sc–Sc": 3.91, "Si–Si": 3.91}, "lowest_mixture_of_other_formulas": [{"formula": "Sc2Ni9Si3", "space_group": "C2/c", "share_of_atoms": 0.778, "formation_energy_eV_per_atom": -0.633, "structure_is_from": "Alexandria"}, {"formula": "ScNi3", "space_group": "R-3m", "share_of_atoms": 0.222, "formation_energy_eV_per_atom": -0.401, "structure_is_by_analogy": true}], "energy_above_that_mixture_meV_per_atom": 5}, "notes_on_the_results": {"notes": ["The relaxed crystal is itself among the listed phases, one built by analogy with a form of YNi₄Si.", "No lower state came from starting with parallel or opposed spins."]}, "run_times": {"relaxation_and_ground_state": ["The learned potential PET-OMat, first guess at the structure, which DFT may not use (6 atoms): 6 s on 4 vCPUs (AMD EPYC).", "r²SCAN single point, 12 runs: from 7 s (6 atoms, 480 k-points, light settings) to 34 s (12 atoms, 240 k-points, spin-polarised, light settings) on 4 vCPUs (AMD EPYC), summing to 3.2 min.", "r²SCAN single point (12 atoms, 256 k-points, spin-polarised, light settings): 14 s on 16 vCPUs (AMD EPYC).", "r²SCAN relaxation (6 atoms, 504 k-points, 7 steps): 17 s on 4 vCPUs (AMD EPYC).", "r²SCAN single point with band energies (6 atoms, 576 k-points, bands at 419 k-points): 19 s on 4 vCPUs (AMD EPYC).", "Together these used 19 vCPU-minutes."]}}